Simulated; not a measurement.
{"formula": "Ta3Nb2Mo2", "space_group": "R-3m", "property": "orbital make-up of the electronic states", "method": {"name": "r²SCAN, with Löwdin's projections of the states", "program": "our DFT code", "known_error": "In our tests on 61 crystals, our DFT code and VASP agreed within 0.05 eV on a centre and 1 point on a share nine times in ten, but another choice of orbitals often changes a share by 10 to 60% of itself, and typically moves a centre by 0.1 eV, or by 0.3 for an early metal's d and 0.7 for a metal's p."}, "notes": ["Our DFT code projects the states on free atoms' orbitals, made orthogonal by Löwdin's method, and our own script averages over energy, so counts and shares are approximate.", "A shell's centre is the mean energy of the middle 80% of its filled states, over all its element's atoms, and its marks are the means around their 10% and 90% points. Its count includes its share of the bonds, so a formally empty shell has one too.", "Energies are from the Fermi level, and states are counted down to −17 eV. A shell may have gaps between its marks, so its centre is a mean and needn't be a level. Weight in a distant band can pull a mark far out, and the centre too.", "Densities of states are of both spins, and are converged to about 5%, except beside narrow peaks and in dips. Those at the Fermi level are averaged over about 0.1 eV, so beside a steep edge they take in its tail.", "The rest of the states lies in shells that aren't named, such as most elements' outer s, or in no orbital, as between the atoms. Most metals' empty p shells aren't projected on, so their neighbours' counts and shares take in part of that weight.", "These states are calculated without spin–orbit coupling, which would split Ta 5d."], "structure": {"cell": {"a": 4.62, "c": 19.603}, "sites": [["Ta", "3a", 0, 0, 0], ["Ta", "6c", 0, 0, 0.1461], ["Nb", "6c", 0, 0, 0.4248], ["Mo", "6c", 0, 0, 0.2847]], "relaxed_in": "r²SCAN", "starting_structure": "a calculated one from the Alexandria database"}, "values": {"filled_shells": {"Ta 5d": {"electrons_per_atom": 4.0, "centre_eV": -1.84, "lower_mark_eV": -3.7, "upper_mark_eV": -0.4}, "Nb 4d": {"electrons_per_atom": 4.2, "centre_eV": -1.95, "lower_mark_eV": -3.9, "upper_mark_eV": -0.5}, "Mo 4d": {"electrons_per_atom": 5.3, "centre_eV": -1.94, "lower_mark_eV": -3.7, "upper_mark_eV": -0.5}}, "states_at_the_fermi_level_per_eV_per_atom": 0.97, "mean_states_per_eV_per_atom_in_ranges_from_the_fermi_level": {"−1.5 to 0 eV": 1.29, "−0.3 to 0 eV": 1.07, "0 to 0.3 eV": 0.82, "0 to 1.5 eV": 0.51}, "shares_at_the_fermi_level_percent": {"Ta 5d": 42, "Nb 4d": 24, "Mo 4d": 20, "the rest": 14}, "states_at_the_fermi_level_per_eV_per_atom_of_its_element": {"Ta 5d": 0.95, "Nb 4d": 0.8, "Mo 4d": 0.66}}, "ground_state": {"method": "r²SCAN", "program": "our DFT code", "energy_above_hull_meV_per_atom": 36, "magnetic_order": "none"}, "notes_on_the_results": {"notes": ["Within 1.5 eV of the Fermi level the density of states, per eV and atom and averaged over about 0.1 eV, is highest (1.64) at −0.70 eV. It stays above half of that from −2.18 to +0.18 eV, which reaches beyond those 1.5 eV. Within 1.5 eV of the Fermi level it is lowest (0.38) at +1.25 eV."]}, "run_times": {"this_property": ["Our DFT code, r²SCAN single point with density of states (7 atoms, 9×9×9 k-mesh, 17×17×17 k-mesh for the density of states): 19 s on 16 vCPUs (AMD EPYC)."]}}